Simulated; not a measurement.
{"material": "Pb(001) on TiSi₂(001) (C49 structure)", "family": "metal films on silicides and a germanide", "design": {"metal": "Pb(001)", "substrate": "C49-TiSi2(001)"}, "interface": "Pb(001) on TiSi₂(001) (C49 structure)", "metal_structure": "fcc", "model": "A clean film on a clean face, at 0 K. It is strained to a common cell with at least six of its atoms to a layer, and never to a smaller one or a multiple of that, even where the two lattices match, so it usually meets the face at many different sites. The work of adhesion is the work to part them, or twice the metal's surface energy if that is less. The contact angle follows from it by the Young–Dupré equation.", "method": "r²SCAN+rVV10 with PAW at 450 eV, in the DFT code. The learned potential PET-MAD searched for the face's reconstruction and the film's placing, and DFT relaxed the lowest that it found, with the ceramic's lower half held and the film's outer layers rigid. There is no dipole correction. Each material's crystal and surface energy, and an insulator's band edges, were calculated once beforehand, and aren't among this design's timed runs.", "check_against_measurements": {"summary": "No measurement of wetting was found for these crystals, so the values are unchecked. On insulating oxides and halides, the same method's changes were 0.73 J/m² off, against 0.84 for predicting none.", "properties": {}}, "caution": "Some of these results are doubtful; see the notes after them.", "work_of_adhesion_J_per_m2": 0.93, "work_to_part_J_per_m2": 1.21, "work_to_part_before_sides_relax_J_per_m2": 1.56, "work_to_part_by_PET_MAD_J_per_m2": 1.01, "given_back_as_sides_relax_J_per_m2": {"film": 0.3, "ceramic": 0.06}, "contact_angle_degrees": 0, "metal_surface_energy_J_per_m2": 0.47, "ceramic_surface_energy_mean_of_both_faces_J_per_m2": 1.88, "first_layer_above_highest_ceramic_atom_angstrom": 2.31, "first_layer_to_nearest_ceramic_atom": {"Pb–Ti": {"least_angstrom": 2.97, "mean_angstrom": 3.25, "film_atoms": 8, "film_atoms_near_the_least": 4, "near_means_within_angstrom": 0.35}, "Pb–Si": {"least_angstrom": 2.79, "mean_angstrom": 2.9, "film_atoms": 8, "film_atoms_near_the_least": 8, "near_means_within_angstrom": 0.35}}, "in_the_top_angstrom_of_a_cell_of_the_bare_face": "2 Si and 1 Ti", "area_angstrom2": 94.9, "film_principal_strains": [-0.006, -0.0278], "angle_as_laid_between_film_shortest_in_plane_bond_and_face_shortest_repeat_degrees": 14.3, "k_mesh": [4, 2, 1], "crystals": ["TiSi₂ is indexed in Cmcm, with a = 3.521 Å, b = 13.469 Å, c = 3.562 Å, as DFT relaxed it. It started from the Materials Project's entry mp-1077503, which PET-MAD relaxed first."], "structure_relaxed_by_PET_MAD": {"cell_angstrom": [[-6.07, 3.407, 0.0], [-9.633, -10.221, 0.0], [0.0, 0.0, 30.516]], "elements": ["Ti", "Ti", "Ti", "Ti", "Si", "Si", "Si", "Si", "Si", "Si", "Si", "Si", "Ti", "Ti", "Ti", "Ti", "Si", "Si", "Si", "Si", "Si", "Si", "Si", "Si", "Ti", "Ti", "Ti", "Ti", "Si", "Si", "Si", "Si", "Si", "Si", "Si", "Si", "Ti", "Ti", "Ti", "Ti", "Si", "Si", "Si", "Si", "Si", "Si", "Si", "Si", "Ti", "Ti", "Ti", "Ti", "Si", "Si", "Si", "Si", "Si", "Si", "Si", "Si", "Ti", "Ti", "Ti", "Ti", "Si", "Si", "Si", "Si", "Si", "Si", "Si", "Si", "Pb", "Pb", "Pb", "Pb", "Pb", "Pb", "Pb", "Pb", "Pb", "Pb", "Pb", "Pb", "Pb", "Pb", "Pb", "Pb", "Pb", "Pb", "Pb", "Pb", "Pb", "Pb", "Pb", "Pb", "Pb", "Pb", "Pb", "Pb", "Pb", "Pb", "Pb", "Pb"], "positions_angstrom": [[-10.062, -6.47, 5.693], [-9.171, -3.063, 5.693], [-1.319, 0.344, 5.693], [-8.28, 0.344, 5.693], [-8.587, -8.675, 5.5], [-7.696, -5.268, 5.5], [-5.915, 1.546, 5.5], [-6.806, -1.861, 5.5], [-11.555, -4.26, 5.622], [-4.594, -4.26, 5.622], [-12.446, -7.667, 5.622], [-3.703, -0.853, 5.622], [-7.436, -7.156, 7.372], [-6.545, -3.749, 7.372], [-14.397, -7.156, 7.372], [-5.654, -0.342, 7.372], [-9.045, -4.915, 7.392], [-8.154, -1.508, 7.392], [-9.936, -8.322, 7.392], [-7.264, 1.899, 7.392], [-12.009, -5.961, 7.321], [-11.118, -2.554, 7.321], [-3.267, 0.853, 7.321], [-4.157, -2.554, 7.321], [-10.084, -6.463, 9.174], [-9.194, -3.056, 9.174], [-1.342, 0.351, 9.174], [-8.303, 0.351, 9.174], [-8.424, -8.717, 9.174], [-7.534, -5.31, 9.174], [-5.752, 1.504, 9.174], [-6.643, -1.903, 9.174], [-11.56, -4.257, 9.174], [-4.599, -4.257, 9.174], [-12.45, -7.664, 9.174], [-3.708, -0.85, 9.174], [-7.402, -7.168, 10.931], [-6.511, -3.759, 10.928], [-14.364, -7.164, 10.932], [-5.622, -0.347, 10.928], [-9.071, -4.912, 10.943], [-8.18, -1.502, 10.941], [-9.96, -8.314, 10.945], [-7.289, 1.909, 10.942], [-11.994, -5.965, 10.938], [-11.103, -2.556, 10.936], [-3.252, 0.854, 10.935], [-4.142, -2.552, 10.934], [-10.07, -6.468, 12.705], [-9.178, -3.066, 12.693], [-1.331, 0.352, 12.7], [-8.29, 0.352, 12.692], [-8.449, -8.714, 12.745], [-7.548, -5.309, 12.735], [-5.779, 1.512, 12.742], [-6.653, -1.9, 12.727], [-11.568, -4.259, 12.741], [-4.603, -4.247, 12.739], [-12.466, -7.665, 12.748], [-3.72, -0.836, 12.739], [-7.396, -7.169, 14.462], [-6.504, -3.755, 14.449], [-14.373, -7.17, 14.466], [-5.633, -0.351, 14.453], [-9.011, -4.921, 14.603], [-8.158, -1.517, 14.564], [-9.926, -8.323, 14.602], [-7.282, 1.905, 14.588], [-11.988, -5.972, 14.469], [-11.08, -2.558, 14.452], [-3.23, 0.845, 14.484], [-4.112, -2.538, 14.465], [-13.666, -2.04, 17.027], [-17.102, -0.983, 16.804], [-18.075, -4.376, 16.881], [-19.048, -7.758, 16.9], [-19.837, -11.176, 16.797], [-14.706, -5.412, 17.083], [-21.793, -5.356, 17.091], [-22.63, -8.764, 17.014], [-11.049, -2.151, 19.761], [-14.092, -0.362, 19.811], [-15.364, -3.627, 19.877], [-16.889, -6.732, 19.779], [-18.253, -9.903, 19.706], [-18.327, -1.956, 19.79], [-19.808, -4.986, 19.863], [-21.188, -8.113, 19.909], [-12.916, -3.037, 22.54], [-15.951, -1.333, 22.54], [-17.601, -4.314, 22.54], [-19.25, -7.295, 22.54], [-20.9, -10.276, 22.54], [-14.566, -6.018, 22.54], [-22.285, -5.592, 22.54], [-23.935, -8.573, 22.54], [-10.574, -2.398, 25.016], [-13.609, -0.694, 25.016], [-15.258, -3.676, 25.016], [-16.908, -6.657, 25.016], [-18.557, -9.638, 25.016], [-18.294, -1.972, 25.016], [-19.943, -4.953, 25.016], [-21.592, -7.934, 25.016]]}, "structure_relaxed_by_DFT": {"cell_angstrom": [[-6.07, 3.407, 0.0], [-9.633, -10.221, 0.0], [0.0, 0.0, 30.516]], "elements": ["Ti", "Ti", "Ti", "Ti", "Si", "Si", "Si", "Si", "Si", "Si", "Si", "Si", "Ti", "Ti", "Ti", "Ti", "Si", "Si", "Si", "Si", "Si", "Si", "Si", "Si", "Ti", "Ti", "Ti", "Ti", "Si", "Si", "Si", "Si", "Si", "Si", "Si", "Si", "Ti", "Ti", "Ti", "Ti", "Si", "Si", "Si", "Si", "Si", "Si", "Si", "Si", "Ti", "Ti", "Ti", "Ti", "Si", "Si", "Si", "Si", "Si", "Si", "Si", "Si", "Ti", "Ti", "Ti", "Ti", "Si", "Si", "Si", "Si", "Si", "Si", "Si", "Si", "Pb", "Pb", "Pb", "Pb", "Pb", "Pb", "Pb", "Pb", "Pb", "Pb", "Pb", "Pb", "Pb", "Pb", "Pb", "Pb", "Pb", "Pb", "Pb", "Pb", "Pb", "Pb", "Pb", "Pb", "Pb", "Pb", "Pb", "Pb", "Pb", "Pb", "Pb", "Pb"], "positions_angstrom": [[-10.062, -6.47, 5.693], [-9.171, -3.063, 5.693], [-1.319, 0.344, 5.693], [-8.28, 0.344, 5.693], [-8.587, -8.675, 5.5], [-7.696, -5.268, 5.5], [-5.915, 1.546, 5.5], [-6.806, -1.861, 5.5], [-11.555, -4.26, 5.622], [-4.594, -4.26, 5.622], [-12.446, -7.667, 5.622], [-3.703, -0.853, 5.622], [-7.436, -7.156, 7.372], [-6.545, -3.749, 7.372], [-14.397, -7.156, 7.372], [-5.654, -0.342, 7.372], [-9.045, -4.915, 7.392], [-8.154, -1.508, 7.392], [-9.936, -8.322, 7.392], [-7.264, 1.899, 7.392], [-12.009, -5.961, 7.321], [-11.118, -2.554, 7.321], [-3.267, 0.853, 7.321], [-4.157, -2.554, 7.321], [-10.084, -6.463, 9.174], [-9.194, -3.056, 9.174], [-1.342, 0.351, 9.174], [-8.303, 0.351, 9.174], [-8.424, -8.717, 9.174], [-7.534, -5.31, 9.174], [-5.752, 1.504, 9.174], [-6.643, -1.903, 9.174], [-11.56, -4.257, 9.174], [-4.599, -4.257, 9.174], [-12.45, -7.664, 9.174], [-3.708, -0.85, 9.174], [-7.408, -7.166, 10.96], [-6.515, -3.757, 10.958], [-14.372, -7.161, 10.961], [-5.629, -0.345, 10.957], [-9.054, -4.916, 10.957], [-8.165, -1.505, 10.953], [-9.947, -8.315, 10.957], [-7.277, 1.908, 10.951], [-11.988, -5.965, 10.953], [-11.096, -2.559, 10.954], [-3.25, 0.855, 10.949], [-4.138, -2.555, 10.951], [-10.049, -6.473, 12.743], [-9.152, -3.07, 12.728], [-1.315, 0.35, 12.731], [-8.27, 0.347, 12.718], [-8.458, -8.716, 12.766], [-7.545, -5.312, 12.756], [-5.801, 1.515, 12.77], [-6.662, -1.897, 12.757], [-11.546, -4.271, 12.767], [-4.58, -4.26, 12.768], [-12.45, -7.666, 12.768], [-3.704, -0.84, 12.756], [-7.388, -7.18, 14.464], [-6.493, -3.761, 14.459], [-14.37, -7.177, 14.476], [-5.623, -0.348, 14.47], [-9.006, -4.909, 14.602], [-8.167, -1.492, 14.575], [-9.937, -8.314, 14.606], [-7.316, 1.925, 14.592], [-11.986, -5.978, 14.497], [-11.079, -2.573, 14.479], [-3.236, 0.856, 14.493], [-4.111, -2.532, 14.474], [-13.531, -2.136, 16.94], [-16.983, -1.04, 16.807], [-17.979, -4.409, 16.89], [-19.066, -7.747, 16.883], [-19.776, -11.182, 16.766], [-14.594, -5.508, 17.017], [-21.789, -5.433, 17.049], [-22.508, -8.844, 16.949], [-10.73, -2.388, 19.682], [-13.893, -0.615, 19.699], [-15.353, -3.646, 19.646], [-16.792, -6.709, 19.548], [-18.453, -9.678, 19.609], [-18.29, -2.031, 19.707], [-19.757, -5.033, 19.758], [-21.562, -7.932, 19.954], [-12.908, -3.076, 22.301], [-15.942, -1.373, 22.301], [-17.592, -4.354, 22.301], [-19.242, -7.335, 22.301], [-20.891, -10.316, 22.301], [-14.557, -6.057, 22.301], [-22.277, -5.631, 22.301], [-23.926, -8.612, 22.301], [-10.565, -2.437, 24.778], [-13.6, -0.734, 24.778], [-15.25, -3.715, 24.778], [-16.899, -6.696, 24.778], [-18.549, -9.677, 24.778], [-18.285, -2.011, 24.778], [-19.934, -4.992, 24.778], [-21.584, -7.974, 24.778]]}, "work_of_adhesion_is_capped": "The calculated work to part is larger than the metal's own work of cohesion, so the work of adhesion is the latter. The work to part is the interface's, and a margin of under about 0.1 J/m² doesn't settle which would break first.", "notes_on_the_results": {"warnings": ["The first layer's atoms have moved sideways against one another by 1.0 Å in rms, so that layer has turned or rearranged under the rest of the film, and the results are for that structure. In PET-MAD this placing takes 1.01 J/m² to part, against a median of 1.01 for all 16.", "Relaxed from where they part, the two sides would give 1.27 J/m². The work to part is less, since a side lies lower when it's relaxed as it was first made."]}, "run_times": ["search of a film's placings with PET-MAD (104 atoms): 64 s on 16 vCPUs (Intel Xeon).", "r²SCAN+rVV10 relaxation of a slab, 5 runs (32 to 104 atoms): 80 to 330 s each on 16 vCPUs (AMD EPYC, Intel Xeon)."]}